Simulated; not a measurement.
{"formula": "Mg17Zn11Al", "space_group": "Cm", "property": "orbital make-up of the electronic states", "method": {"name": "r²SCAN, with Löwdin's projections of the states", "program": "our DFT code", "known_error": "In our tests on 61 crystals, our DFT code and VASP agreed within 0.05 eV on a centre and 1 point on a share nine times in ten, but another choice of orbitals often changes a share by 10 to 60% of itself, and typically moves a centre by 0.1 eV, or by 0.3 for an early metal's d and 0.7 for a metal's p."}, "notes": ["Our DFT code projects the states on free atoms' orbitals, made orthogonal by Löwdin's method, and our own script averages over energy, so counts and shares are approximate.", "A shell's centre is the mean energy of the middle 80% of its filled states, over all its element's atoms, and its marks are the means around their 10% and 90% points. Its count includes its share of the bonds, so a formally empty shell has one too.", "In our tests against measurement (in arXiv:1505.05245 and arXiv:2007.11150), r²SCAN put the d states of Zn and Cd 1.6 to 3.2 eV too high.", "Energies are from the Fermi level, and states are counted down to −17 eV. A shell may have gaps between its marks, so its centre is a mean and needn't be a level. Weight in a distant band can pull a mark far out, and the centre too.", "Densities of states are of both spins, and are converged to about 5%, except beside narrow peaks and in dips. Those at the Fermi level are averaged over about 0.1 eV, so beside a steep edge they take in its tail."], "caution": "Some of these results are doubtful; see the notes after them.", "structure": {"cell": {"a": 10.171, "b": 14.483, "c": 8.845, "beta": 125.51}, "sites": [["Mg", "2a", 0, 0, 0], ["Mg", "2a", 0.0223, 0, 0.6263], ["Mg", "2a", 0.2796, 0, 0.568], ["Mg", "2a", 0.6807, 0, 0.2778], ["Mg", "2a", 0.6792, 0, 0.9331], ["Mg", "4b", 0.009, 0.3276, 0.2797], ["Mg", "4b", 0.0207, 0.3392, 0.6832], ["Mg", "4b", 0.1272, 0.1572, 0.8877], ["Mg", "4b", 0.1923, 0.1984, 0.598], ["Mg", "4b", 0.2212, 0.1449, 0.2844], ["Mg", "4b", 0.3797, 0.3014, 0.9651], ["Zn", "2a", 0.3177, 0, 0.1015], ["Zn", "4b", 0.1783, 0.3166, 0.0957], ["Zn", "4b", 0.2746, 0.4063, 0.6502], ["Zn", "4b", 0.3616, 0.3184, 0.4682], ["Zn", "4b", 0.4085, 0.0924, 0.9154], ["Zn", "4b", 0.4545, 0.4108, 0.2807], ["Al", "2a", 0.498, 0, 0.4657]], "relaxed_in": "r²SCAN", "starting_structure": "a calculated one from the Alexandria database"}, "values": {"filled_shells": {"Zn 3d": {"electrons_per_atom": 10.0, "centre_eV": -7.67, "lower_mark_eV": -8.0, "upper_mark_eV": -7.3}, "Al 3p": {"electrons_per_atom": 3.7, "centre_eV": -3.06, "lower_mark_eV": -6.3, "upper_mark_eV": -0.8}}, "states_at_the_fermi_level_per_eV_per_atom": 0.37, "mean_states_per_eV_per_atom_in_ranges_from_the_fermi_level": {"−1.5 to 0 eV": 0.32, "−0.3 to 0 eV": 0.33, "0 to 0.3 eV": 0.35, "0 to 1.5 eV": 0.32}, "shares_at_the_fermi_level_percent": {"Al 3p": 5, "Zn 3d": 1, "the rest": 94}, "states_at_the_fermi_level_per_eV_per_atom_of_its_element": {"Zn 3d": 0.007, "Al 3p": 0.54}}, "ground_state": {"method": "r²SCAN", "program": "our DFT code", "energy_above_hull_meV_per_atom": 31, "magnetic_order": "none"}, "notes_on_the_results": {"notes": ["Within 1.5 eV of the Fermi level the density of states, per eV and atom and averaged over about 0.1 eV, is highest (0.38) at −1.15 eV. Within 1.5 eV of the Fermi level it is lowest (0.24) at −0.85 eV.", "The rest of the states lies in shells that aren't named, such as most elements' outer s, or in no orbital, as between the atoms. At the Fermi level it is so large that the named shells are a poor description. Most metals' empty p shells aren't projected on, so their neighbours' counts and shares take in part of that weight."]}, "run_times": {"this_property": ["Our DFT code, r²SCAN single point with density of states (29 atoms, 5×5×5 k-mesh, 9×9×9 k-mesh for the density of states): 5.3 min on 16 vCPUs (Intel Xeon)."]}}